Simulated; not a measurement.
{"formula": "K3Nb2AsSe11", "space_group": "Cc", "property": "relaxed structure and ground state", "method": {"name": "LDA", "program": "dft", "in_general": "The crystal is relaxed with density functional theory in a plane-wave PAW code, using LDA, the local density approximation, with spin. DFT starts from a learned potential's guess (PET-MAD or PET-OMat) where that lies near the starting structure, and from the starting structure too where the guess goes far. A few collinear magnetic orders are tried wherever a moment survives, and the relaxation keeps the starting symmetry unless such an order lowers it. All this is at 0 K, for perfectly ordered crystals, without zero-point energy, spin–orbit coupling, a Hubbard U or long-range dispersion forces.", "caveats": ["Its PAW files were made for PBE, and in tests two programs' LDA formation energies typically differed by 0.01 eV per atom, and by 0.02 in oxides."]}, "values": {"volume_Å3_per_atom": 25.43, "density_g_per_cm3": 4.79, "formation_energy_eV_per_atom": -0.724, "band_gap_eV": 1.02, "least_direct_gap_eV": 1.12, "magnetic_order": "none"}, "structure": {"cell": {"a": 14.576, "b": 12.514, "c": 9.629, "beta": 100.11}, "sites": [["K", "4a", 0, 0.0712, 0], ["K", "4a", 0.1163, 0.4186, 0.7536], ["K", "4a", 0.2444, 0.0731, 0.6571], ["Nb", "4a", 0.2013, 0.2258, 0.267], ["Nb", "4a", 0.3823, 0.2969, 0.0769], ["As", "4a", 0.4641, 0.1573, 0.7992], ["Se", "4a", 0.0405, 0.1697, 0.6598], ["Se", "4a", 0.0856, 0.3163, 0.0712], ["Se", "4a", 0.1184, 0.3482, 0.4276], ["Se", "4a", 0.1246, 0.0726, 0.3297], ["Se", "4a", 0.2039, 0.2036, -0.0004], ["Se", "4a", 0.2952, 0.4734, 0.0217], ["Se", "4a", 0.3083, 0.4075, 0.2537], ["Se", "4a", 0.3365, 0.2449, 0.4821], ["Se", "4a", 0.3718, 0.1517, 0.2816], ["Se", "4a", 0.3935, 0.3284, 0.812], ["Se", "4a", 0.3858, 0.0943, -0.0083]], "relaxed_in": "LDA", "starting_structure": "a measured one from the Crystallography Open Database", "before_relaxation": {"space_group": "Cc", "cell": {"a": 14.944, "b": 12.916, "c": 9.945, "beta": 100.48}, "sites": [["K", "4a", 0, 0.0692, 0], ["K", "4a", 0.1208, 0.4221, 0.7505], ["K", "4a", 0.2489, 0.078, 0.6702], ["Nb", "4a", 0.2021, 0.2239, 0.2709], ["Nb", "4a", 0.3884, 0.2899, 0.0876], ["As", "4a", 0.4673, 0.15, 0.8173], ["Se", "4a", 0.0402, 0.171, 0.6713], ["Se", "4a", 0.091, 0.3084, 0.0701], ["Se", "4a", 0.1225, 0.3463, 0.427], ["Se", "4a", 0.1291, 0.0753, 0.3299], ["Se", "4a", 0.2063, 0.2005, 0.0109], ["Se", "4a", 0.3021, 0.4624, 0.0239], ["Se", "4a", 0.3104, 0.4042, 0.2477], ["Se", "4a", 0.3349, 0.2446, 0.4818], ["Se", "4a", 0.3718, 0.1534, 0.2936], ["Se", "4a", 0.3966, 0.3143, 0.8261], ["Se", "4a", 0.4023, 0.0913, 0.0114]]}}, "measured": ["Measured at an unlisted temperature: a = 14.944 Å, b = 12.916 Å, c = 9.945 Å and β = 100.48° (Do and Kanatzidis, Journal of Alloys and Compounds 381, 41, 2004; COD 1536467). The relaxed volume is 8.4% smaller. In the measured cell, the relaxed fractional coordinates put every atom within 0.22 Å of its measured place. One Se atom's nearest Se in the measured crystal lies at 2.37 Å, and in the relaxed one those two lie 2.42 Å apart. Either the calculation or the measurement may be at fault, since published coordinates are often much less sure than the cell."], "notes_on_the_results": {"notes": ["Relaxed K₃Nb₂AsSe₁₁: space group Cc, 34 atoms in the primitive cell, 25.43 Å³ per atom, 4.79 g/cm³", "Neighbours: K1 has 11 Se at 3.20 to 3.83 Å [1 more Se at 4.31 Å]. K2 has 10 Se at 3.27 to 3.83 Å and 1 As at 3.79 Å [1 more Se at 3.96 Å]. K3 has 9 Se at 3.17 to 3.82 Å and 1 As at 3.42 Å [1 more Se at 4.00 Å]. Nb1 and Nb2 have 7 Se at 2.34 to 2.83 Å [distorted NbSe₇ pentagonal bipyramid]. As has 3 Se (1 at 2.37, 1 at 2.39 and 1 at 2.47 Å) and 2 K at 3.42 and 3.79 Å. Se1 and Se4 have 1 Nb at 2.34 to 2.35 Å and 4 K at 3.19 to 3.64 Å. Se2 has 1 Se at 2.42 Å, 1 Nb at 2.56 Å (Se–Se–Nb 63°) and 3 K (1 at 3.34, 1 at 3.42 and 1 at 3.74 Å). Se3 has 1 As at 2.37 Å, 1 Nb at 2.62 Å (As–Se–Nb 100°) and 2 K at 3.27 and 3.36 Å. Se5 has 1 Se at 2.42 Å, 2 Nb at 2.60 and 2.83 Å and 4 K at 3.40 to 3.82 Å. Se6 and Se8 have 1 Se at 2.36 to 2.39 Å, 1 Nb at 2.56 to 2.61 Å (Se–Se–Nb 63°) and 2 K at 3.17 to 3.40 Å. Se7 has 1 Se at 2.36 Å, 2 Nb at 2.57 and 2.77 Å and 2 K at 3.34 and 3.55 Å. Se9 has 2 Se at 2.39 and 2.92 Å, 2 Nb at 2.63 and 2.70 Å and 2 K at 3.47 and 3.73 Å. Se10 has 1 As at 2.39 Å, 1 Nb at 2.61 Å (As–Se–Nb 91°) and 2 K at 3.73 and 3.83 Å. Se11 has 1 As at 2.47 Å, 1 Nb at 2.67 Å, 2 Se at 2.92 and 3.00 Å and 3 K (1 at 3.51, 1 at 3.52 and 1 at 3.83 Å). The shortest Nb–Nb distance is 3.58 Å and K–Nb 3.97 Å.", "Formation energy: −0.724 eV per atom, from bcc K (space group Im-3m), bcc Nb (space group Im-3m), grey As (space group R-3m) and trigonal Se (space group P3_121).", "Magnetism: no moments survive from a start with parallel spins.", "Band gap (LDA): 1.02 eV, indirect, from a point near k = (0, 0.6, 0) to a point near k = (0.87, 0.07, −0.53). The least direct gap is 1.12 eV, at a point near k = (0.2, 0.6, −0.2). Here k is in the reciprocal axes of the conventional cell."]}, "run_times": {"this_calculation": ["The learned potential PET-MAD, first guess at the structure, which DFT may not use (34 atoms): 11 s on 4 vCPUs (AMD EPYC).", "LDA single point (34 atoms, 12 k-points, spin-polarised): 38 s on 4 vCPUs (AMD EPYC).", "LDA single point (34 atoms, 45 k-points): 25 s on 16 vCPUs (AMD EPYC).", "LDA relaxation (34 atoms, 12 k-points, 10 steps): 22 s on 16 vCPUs (AMD EPYC).", "LDA single point with band energies, 3 runs (34 atoms, 12 k-points): from 28 s (bands at 30 k-points) to 1.8 min (bands at 60 k-points) on 16 vCPUs, summing to 2.9 min.", "Together these used 63 vCPU-minutes."]}}